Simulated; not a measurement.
{"formula": "V2Rh9Ir", "space_group": "P4/mmm", "property": "orbital make-up of the electronic states", "method": {"name": "r²SCAN, with Löwdin's projections of the states", "program": "our DFT code", "known_error": "In our tests on 61 crystals, our DFT code and VASP agreed within 0.05 eV on a centre and 1 point on a share nine times in ten, but another choice of orbitals often changes a share by 10 to 60% of itself, and typically moves a centre by 0.1 eV, or by 0.3 for an early metal's d and 0.7 for a metal's p."}, "notes": ["Our DFT code projects the states on free atoms' orbitals, made orthogonal by Löwdin's method, and our own script averages over energy, so counts and shares are approximate.", "A shell's centre is the mean energy of the middle 80% of its filled states, over all its element's atoms, and its marks are the means around their 10% and 90% points. Its count includes its share of the bonds, so a formally empty shell has one too.", "Energies are from the Fermi level, and states are counted down to −12 eV, or −17 for V 3d. A shell may have gaps between its marks, so its centre is a mean and needn't be a level. Weight in a distant band can pull a mark far out, and the centre too.", "Densities of states are of both spins, and are converged to about 5%, except beside narrow peaks and in dips. Those at the Fermi level are averaged over about 0.1 eV, so beside a steep edge they take in its tail.", "The rest of the states lies in shells that aren't named, such as most elements' outer s, or in no orbital, as between the atoms. Most metals' empty p shells aren't projected on, so their neighbours' counts and shares take in part of that weight.", "These states are calculated without spin–orbit coupling, which would split Ir 5d."], "structure": {"cell": {"a": 3.785, "c": 11.377}, "sites": [["V", "2g", 0, 0, 0.335], ["Rh", "1c", 0.5, 0.5, 0], ["Rh", "2e", 0, 0.5, 0.5], ["Rh", "2h", 0.5, 0.5, 0.3346], ["Rh", "4i", 0, 0.5, 0.1703], ["Ir", "1a", 0, 0, 0]], "relaxed_in": "r²SCAN", "starting_structure": "a calculated one from the Alexandria database"}, "values": {"filled_shells": {"V 3d": {"electrons_per_atom": 3.7, "centre_eV": -2.42, "lower_mark_eV": -5.1, "upper_mark_eV": -0.5}, "Rh 4d": {"electrons_per_atom": 8.2, "centre_eV": -3.25, "lower_mark_eV": -5.5, "upper_mark_eV": -0.9}, "Ir 5d": {"electrons_per_atom": 7.8, "centre_eV": -3.43, "lower_mark_eV": -5.9, "upper_mark_eV": -0.6}}, "states_at_the_fermi_level_per_eV_per_atom": 0.97, "mean_states_per_eV_per_atom_in_ranges_from_the_fermi_level": {"−1.5 to 0 eV": 1.09, "−0.3 to 0 eV": 0.86, "0 to 0.3 eV": 1.02, "0 to 1.5 eV": 1.27}, "shares_at_the_fermi_level_percent": {"Rh 4d": 60, "V 3d": 18, "Ir 5d": 17, "the rest": 6}, "states_at_the_fermi_level_per_eV_per_atom_of_its_element": {"V 3d": 1.06, "Rh 4d": 0.77, "Ir 5d": 1.92}}, "ground_state": {"method": "r²SCAN", "program": "our DFT code", "energy_above_hull_meV_per_atom": 42, "magnetic_order": "none"}, "notes_on_the_results": {"notes": ["Within 1.5 eV of the Fermi level the density of states, per eV and atom and averaged over about 0.1 eV, is highest (1.64) at +0.95 eV. Within 1.5 eV of the Fermi level it is lowest (0.80) at −0.25 eV."]}, "run_times": {"this_property": ["Our DFT code, r²SCAN single point with density of states (12 atoms, 243 k-points, 1,734-point k-mesh for the density of states): 19 s on 16 vCPUs (AMD EPYC)."]}}